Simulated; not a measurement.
{"formula": "K3Pm3ThSe8", "space_group": "R-3m", "property": "band gap", "method": {"name": "HSE06, without phonons or spin–orbit coupling, but for the values that name the coupling", "program": "our DFT code", "known_error": "In our tests on six semiconductors with 4f electrons in the core, HSE06's gap was narrower than the measured one, mostly an edge of absorption, by 0.35 eV on average and by up to 0.6."}, "notes": ["Real 4f levels can lie within the gap, and absorb light below it.", "The remaining notes are on the crystal's structure and ground state.", "Pm is calculated as trivalent, with its 4f electrons held in the core, so their moment and levels are left out. Its PAW file is pslibrary's, regenerated with an added f projector that was set by agreement with VASP.", "The ground state's values with spin–orbit coupling are our DFT code's without it, plus the changes that VASP finds in r²SCAN, since our DFT code can't add it with our PAW files that hold 4f electrons in the core."], "caution": "The crystal's structure or ground state is in some doubt; see the notes after the results.", "structure": {"cell": {"a": 8.543, "c": 22.88}, "sites": [["K", "9d", 0.5, 0, 0.5], ["Pm", "9e", 0.5, 0, 0], ["Th", "3a", 0, 0, 0], ["Se", "6c", 0, 0, 0.2628], ["Se", "18h", 0.1653, 0.8347, 0.0697]], "relaxed_in": "r²SCAN+rVV10", "starting_structure": "a calculated one from the Alexandria database"}, "values": {"band_gap_eV": 2.74, "gap_type": "direct", "valence_top_at": "Γ", "conduction_bottom_at": "Γ", "least_direct_gap_eV": 2.74, "band_gap_with_spin_orbit_eV": 2.59, "least_direct_gap_with_spin_orbit_eV": 2.59}, "ground_state": {"method": "r²SCAN+rVV10", "program": "our DFT code", "energy_above_hull_meV_per_atom": 24, "band_gap_eV": 2.3, "band_gap_with_spin_orbit_eV": 2.16, "magnetic_order_without_4f_moments": "none"}, "notes_on_the_results": {"notes": ["The gap with spin–orbit coupling is HSE06's, less the 0.15 eV that the coupling takes from the gap in VASP's r²SCAN on this structure. That is only an estimate, and may be too wide, since VASP's band edges weren't searched for. The least direct gap with it is estimated in the same way. The coupling can't be added in our DFT code, since our PAW files with 4f electrons in the core are only scalar-relativistic.", "The remaining notes are on the crystal's structure and ground state.", "The ground state's band edges weren't searched for again with spin–orbit coupling, so its gap with that may be too wide."]}, "run_times": {"this_property": ["Our DFT code, HSE06 single point with band energies (15 atoms, 25 k-points, bands at 3 k-points): 3.4 min on 16 vCPUs (Intel Xeon)."]}}